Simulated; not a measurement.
{"formula": "YPbSn", "space_group": "Cmcm", "property": "electric field gradients and quadrupole couplings", "method": {"name": "r²SCAN", "program": "dft", "known_error": "In our tests on 74 crystals, 83 quadrupole couplings of various elements lay typically 10% from the measured ones, and within 25% four times in five, though small ones can be far off."}, "notes": ["The gradients are for atoms at rest. Vzz is the tensor's principal value of largest size.", "Spin–orbit coupling is left out, which can move the gradients at and beside Pb and Sn. In our tests it moved some heavy elements' by next to nothing, and Bi's in Bi₂Se₃ by over half.", "We haven't compared a gradient at Pb with measurement, so the known error doesn't cover it."], "caution": "Some of these results are doubtful; see the notes after them.", "structure": {"cell": {"a": 4.505, "b": 16.71, "c": 4.393}, "sites": [["Y", "4c", 0, 0.0957, 0.25], ["Pb", "4c", 0, 0.747, 0.25], ["Sn", "4c", 0, 0.4385, 0.25]], "relaxed_in": "r²SCAN", "starting_structure": "a calculated one from the Alexandria database"}, "values": {"sites": {"Y": {"Vzz_1e21_V_per_m2": 0.82, "asymmetry": 0.85}, "Pb": {"Vzz_1e21_V_per_m2": -31.1, "asymmetry": 0.03, "Vzz_axis": "along b"}, "Sn": {"Vzz_1e21_V_per_m2": 17.8, "asymmetry": 0.87}}}, "ground_state": {"method": "r²SCAN", "program": "dft", "energy_above_hull_meV_per_atom": 0, "magnetic_order": "none"}, "notes_on_the_results": {"notes": ["By Löwdin's projections, Pb's p orbital along the axis of Vzz holds 1.01 electrons, and the two across it 0.78 each on average. These counts move charge from anions to cations, so they compare only between sites with like neighbours, and to about 0.03 electron. In our tests such counts followed large changes of a gradient, but not always those of about 10%.", "At Y and Sn, a coarser mesh of k-points may change the gradient by up to a quarter, or by 0.04 × 10²¹ V/m² where it is small.", "Where the asymmetry is near 1, Vzz's sign and axis say little.", "The remaining notes are on the crystal's structure and ground state.", "Learned potentials relaxed some other structures of this formula and put them higher, and DFT didn't calculate them, so one may still be lower."]}, "run_times": {"this_property": ["r²SCAN single point with electric field gradients, 2 runs (6 atoms): 5 s (1,188 k-points) and 18 s (2,376 k-points) on 16 vCPUs.", "r²SCAN single point (6 atoms, 512 k-points): 32 s on 4 vCPUs (Intel Xeon).", "Together these used 8.3 vCPU-minutes."]}}